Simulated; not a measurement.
{"formula": "NaLiOsBr6", "space_group": "P-31c", "property": "orbital make-up of the electronic states", "method": {"name": "r²SCAN+rVV10, with Löwdin's projections of the states", "program": "our DFT code", "known_error": "In our tests on 61 crystals, our DFT code and VASP agreed within 0.05 eV on a centre and 1 point on a share nine times in ten, but another choice of orbitals often changes a share by 10 to 60% of itself, and typically moves a centre by 0.1 eV, or by 0.3 for an early metal's d and 0.7 for a metal's p."}, "notes": ["Our DFT code projects the states on free atoms' orbitals, made orthogonal by Löwdin's method, and our own script averages over energy, so counts and shares are approximate.", "A shell's centre is the mean energy of the middle 80% of its filled states, over all its element's atoms, and its marks are the means around their 10% and 90% points. Its count includes its share of the bonds, so a formally empty shell has one too.", "Energies are from the valence-band top, and states are counted down to −12 eV, or −17 for Br 4p. A shell may have gaps between its marks, so its centre is a mean and needn't be a level. Weight in a distant band can pull a mark far out, and the centre too.", "The shares of the highest filled and the lowest empty state are means over any states that are degenerate with them. Those within 0.3 eV can differ, since a flatter band nearby can outweigh that state.", "The rest of the states lies in shells that aren't named, such as most elements' outer s, or in no orbital, as between the atoms. Most metals' empty p shells aren't projected on, so their neighbours' counts and shares take in part of that weight.", "These states are calculated without spin–orbit coupling, which would split Br 4p and Os 5d.", "The remaining notes are on the crystal's structure and ground state.", "Without a U, the gap in r²SCAN+rVV10 of a compound with moments on an open d shell can be several times too narrow.", "The magnetic orders were compared without spin–orbit coupling, which is strong on Os, and can change which is lowest.", "r²SCAN+rVV10 can choose the wrong magnetic order, or give one to a crystal that really has none."], "caution": "The crystal's structure or ground state is in some doubt; see the notes after the results.", "structure": {"cell": {"a": 6.665, "c": 12.398}, "sites": [["Na", "2b", 0, 0, 0], ["Li", "2c", "1/3", "2/3", 0.25], ["Os", "2d", "2/3", "1/3", 0.25], ["Br", "12i", 0.0206, 0.3695, 0.6339]], "relaxed_in": "r²SCAN+rVV10", "starting_structure": "a calculated one from the Alexandria database"}, "values": {"filled_shells": {"Os 5d": {"electrons_per_atom": 6.3, "centre_eV": -3.28, "lower_mark_eV": -5.0, "upper_mark_eV": -0.4}, "Br 4p": {"electrons_per_atom": 5.4, "centre_eV": -2.83, "lower_mark_eV": -4.9, "upper_mark_eV": -1.3}}, "shares_within_0.3_eV_of_the_valence_band_top_percent": {"Os 5d": 61, "Br 4p": 36, "the rest": 2}, "shares_within_0.3_eV_of_the_conduction_band_bottom_percent": {"Os 5d": 68, "Br 4p": 29, "the rest": 2}, "shares_of_the_highest_filled_state_percent": {"Os 5d": 57, "Br 4p": 41, "the rest": 1}, "shares_of_the_lowest_empty_state_percent": {"Os 5d": 72, "Br 4p": 25, "the rest": 3}}, "ground_state": {"method": "r²SCAN+rVV10", "program": "our DFT code", "energy_above_hull_meV_per_atom": 32, "magnetic_order": "antiferromagnetic"}, "notes_on_the_results": {"notes": ["The remaining notes are on the crystal's structure and ground state.", "In its magnetic order, a distortion strains the crystal by up to 0.3% and shifts atoms by up to 0.02 Å, which is averaged out in the structure that is given.", "The ground state's band edges weren't searched for again with spin–orbit coupling, so its gap with that may be too wide.", "By the formula's charges, its Os has four 5d electrons, and in an octahedron spin–orbit coupling usually leaves such an ion with no moment (J = 0). So the real crystal may well have no moments on Os, and no order of them. In our tests K₂OsBr₆ and Ba₂YIrO₆ kept their moments even with the coupling, though both are really non-magnetic (Warzanowski et al., doi:10.1103/PhysRevB.108.125120, 2023; and Hammerath et al., arXiv:1707.06027, 2017)."]}, "run_times": {"this_property": ["Our DFT code, r²SCAN+rVV10 single point with density of states (36 atoms, 45 k-points, 270-point k-mesh for the density of states, spin-polarised): 7.1 min on 16 vCPUs (Intel Xeon)."]}}